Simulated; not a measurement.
{"formula": "Na2Co(HPO3)2", "space_group": "P2_12_12_1", "property": "lattice thermal conductivity", "of": {"temperature_K": 300}, "method": {"name": "the phonons' Boltzmann equation with three-phonon, four-phonon and isotope scattering but none by spins, and wave-like tunnelling between branches, on forces from r²SCAN+U", "program": "The DFT code, phono3py 4.13 and FourPhonon 1.3, with our own scripts for the force constants", "known_error": "In our tests near 300 K, some in PBEsol, crystals that were too anharmonic for this method or had imaginary modes came out at 0.3 to 4 times the measured value."}, "notes": ["The forces are those of the antiferromagnetic state that was calculated, at 0 K. Heat that the spins carry is left out, and so is their scattering of phonons. That scattering would lower the lattice's part, above all where the spins are disordered. In our test at 300 K, MnF₂, MnO and MnTe, and NiO and Fe₂O₃ with a U, came out at 0.7 to 1.4 times their measured conductivities, but Cr₂O₃ at 3.4 times.", "An element's sites are numbered in the order in which the structure lists them.", "Wavevectors q are in the reciprocal axes of the conventional cell.", "The remaining notes are on the crystal's structure and ground state.", "In our tests on oxides, the gap in r²SCAN with a U missed measured ones by 0.5 eV on average, and was about as often too wide as too narrow.", "r²SCAN+U can choose the wrong magnetic order, or give one to a crystal that really has none.", "With a U, an order of the d orbitals can distort a crystal far more than it really does."], "caution": "Some of these results are doubtful; see the notes after them.", "values": {"conductivity_W_per_m_K": null}, "structure": {"cell": {"a": 5.398, "b": 9.114, "c": 12.054}, "sites": [["Na", "4a", 0.2294, 0.0252, 0.4043], ["Na", "4a", 0.2472, 0.4236, 0.2815], ["Co", "4a", 0.2452, 0.1152, 0.1616], ["H", "4a", 0.2408, 0.753, 0.4213], ["H", "4a", 0.2491, 0.7626, 0.0676], ["P", "4a", 0.2348, 0.2501, 0.6838], ["P", "4a", 0.2454, 0.6237, 0.4839], ["O", "4a", 0.0088, 0.5392, 0.4559], ["O", "4a", 0.0178, 0.8203, 0.7943], ["O", "4a", 0.0271, 0.4624, 0.9451], ["O", "4a", 0.0477, 0.6529, 0.2183], ["O", "4a", 0.2403, 0.3305, 0.1055], ["O", "4a", 0.2467, 0.9044, 0.2323]], "relaxed_in": "r²SCAN+U (U = 2.3 eV on Co)", "starting_structure": "a measured one from the Crystallography Open Database"}, "ground_state": {"method": "r²SCAN+U", "program": "dft", "energy_above_hull_meV_per_atom": 12, "magnetic_order": "antiferromagnetic"}, "notes_on_the_results": {"notes": ["Those differ slightly, which adds to the error of any difference between the runs, and can by itself fail a check.", "The conductivity isn't settled, since the calculation gives its phonons a mean width of 9.0% of their frequencies, which is too wide for the method, whose limit is 8%. That width may be the method's error, since the crystal has stiff bonds, with phonons up to 2513 cm⁻¹, and where such bonds swing, as in a molecular ion, this method can overstate four-phonon scattering. Without four-phonon scattering, whose calculated rates are unsure once they are so high, the mean width would be 4.7%. The fitted force constants give no imaginary phonon.", "The solution itself came to 1.00 W/(m K), as a mean over directions. That and the figures below may be far off, and count as no values. In our tests, crystals that were too anharmonic mostly came out at 0.4 to 0.9 times their measured conductivities, but CuI at 4 times. The force constants were fitted to the forces in 70 randomly displaced supercells, with Born charges found by perturbation theory with PBEsol+U, on the crystal as relaxed in that, with a U of 3.32 eV on Co.", "By direction, the solution came to 1.25 W/(m K) along a, 0.94 along b and 0.80 along c.", "The heat capacity is 2.32 MJ/(m³ K). In displacements as large as classical thermal motion's, the cubic forces are 15% of the harmonic ones. The strongest bonds set that figure, which says little of a loosely held atom. Over all the modes, most of which carry little heat, the phonons' widths are on average 9.0% of their frequencies, and would be 4.7% without four-phonon scattering. Four-phonon collisions make 41% of the scattering of those that carry the heat.", "Half of the heat is carried by phonons below 73 cm⁻¹, and nine tenths below 240, in a spectrum that reaches 2513 and whose widest gap runs from 1181 to 2416. Half is carried by free paths of over 1.4 nm, in modes that hold 1.6% of the heat capacity. Half is carried by phonons that are faster than 2.3 km/s, and half by those that live longer than 0.69 ps. These medians follow whichever modes still carry the heat, so more scattering can raise them.", "By frequency, in steps of 50 cm⁻¹ from zero, the shares of the heat are 33, 34, 15, 5, 4, 3, 2, 0, 0 and 1%, with 4% above 500. By branch, counted from the lowest at each wavevector, the first 6 carry 9, 28, 2, 1, 3 and 4%, and the other 150 together 53%.", "These are the 8 modes with the largest shares of the heat on this mesh of 63 wavevectors, each with its number of equivalent wavevectors, its frequency, speed and lifetime, and their joint share: branch 2 at q = (0, 0, 1/3), ×2, 29 cm⁻¹, 2.9 km/s, 9.8 ps, 9.9%; branch 2 at q = (0, 1/3, 0), ×2, 39 cm⁻¹, 3.0 km/s, 4.9 ps, 7.5%; branch 7 at q = (0, 1/3, 0), ×2, 65 cm⁻¹, 3.8 km/s, 1.9 ps, 4.4%; branch 2 at q = (1/7, 0, 0), ×2, 29 cm⁻¹, 3.3 km/s, 3.6 ps, 4.2%; branch 1 at q = (1/7, 1/3, 0), ×4, 44 cm⁻¹, 2.8 km/s, 1.0 ps, 2.0%; branch 7 at q = (1/7, 0, 1/3), ×4, 71 cm⁻¹, 4.9 km/s, 0.40 ps, 1.9%; branch 2 at q = (2/7, 0, 0), ×2, 58 cm⁻¹, 3.1 km/s, 2.3 ps, 1.8%; branch 8 at q = (1/7, 1/3, 0), ×4, 83 cm⁻¹, 3.1 km/s, 0.70 ps, 1.6%. The modes nearest Γ also stand for the longer waves that the mesh misses, so their shares, and those of the lowest frequencies, depend on the mesh. The four-phonon rates are sampled at random, so the lifetime and share of a mode that is scattered mostly that way can be far off.", "It would be 44% higher without four-phonon scattering, the same with one isotope of each element, and 1% lower by relaxation times, which treat every collision as resisting the flow. Tunnelling between modes gives 67% of it, or 0.67 W/(m K), which is left out of the shares of the heat above. Our own correction for the longest sound waves, which phono3py's mesh samples poorly, gives 5% of the conductivity. In grains of 100 nm, whose walls scatter every phonon, it is 0.98 W/(m K), or 98% as much. That includes 0.67 W/(m K) of tunnelling, which was calculated again with the walls' scattering added to the modes' widths. Of the heat in those grains, tunnelling aside, half is carried below 78 cm⁻¹ and nine tenths below 248, and the lowest three branches carry 36%. With tunnelling, the conductivity within such a grain is 1.24 W/(m K) along a, 0.92 along b and 0.77 along c. Tunnelling isn't calculated again for the mean values without four-phonon scattering and with one isotope of each element, but is held at 0.67 W/(m K).", "By the fitted force constants, the lowest optical mode at Γ is 41 cm⁻¹, with 80% of its kinetic energy on O (37% on O4 and 32% on O2) and 15% on Na (11% on Na2); and the lowest mode of the waves that double the cell, at q = (0, 0, 1/2), is 34 cm⁻¹, moving the atoms mostly along a, with 49% of its kinetic energy on O (19% on O4 and 16% on O2), 17% on Na, 17% on P and 16% on Co. Under 40 cm⁻¹ the fit can be off by tens of cm⁻¹, and can hide a weak instability. A mode can be low because its atoms are heavy, so these shares needn't show which atom is held most loosely.", "At 300 K its phonons are strongly damped. Heat then also shifts their frequencies, which is left out, and can change the value by a third or more. The widths and the four-phonon share may be too high, and the conductivity too low, since the crystal has stiff bonds, with phonons up to 2513 cm⁻¹, and where such bonds swing, as in a molecular ion, this method can overstate four-phonon scattering. Hydrogen's zero-point motion is large, and its effect on the force constants is left out. In our test, r²SCAN gave LiH 1.5 times its measured conductivity, and NaH 3 times a pressed pellet's.", "A separate calculation of its harmonic spectrum, by frozen waves, found no imaginary mode at its own wavevectors.", "The remaining notes are on the crystal's structure and ground state.", "The crystal's relaxation began in space group Pnma with 52 atoms in the primitive cell, and didn't keep that symmetry.", "The lowest calculated mixture of competing phases rests on the fitted energy of Co, with which that metal's compounds are usually off by 0.1 eV for each of its atoms, and seldom by over 0.3. Alloys and other metal-rich compounds of Co are left out in r²SCAN+U, and one of them might lower the mixture."]}, "run_times": {"this_property": ["Drawing of randomly displaced supercells: 6 s on 4 vCPUs (AMD EPYC).", "r²SCAN+U single point, with its SCF unconverged, 4 runs (spin-polarised): from 31 min (208 atoms, 2 k-points) to 3.0 h (208 atoms, 4 k-points) on 16 vCPUs (Intel Xeon), summing to 5.4 h.", "r²SCAN+U single point, 4 runs (spin-polarised): from 54 min (208 atoms, 2 k-points) to 2.1 h (260 atoms, 2 k-points) on 32 vCPUs (Intel Xeon), summing to 5.4 h.", "r²SCAN+U single point (260 atoms, 3 k-points, spin-polarised): 2.8 h on 16 vCPUs (Intel Xeon).", "r²SCAN+U single point, 67 runs (spin-polarised): from 47 s (156 atoms, 2 k-points) to 18 min (260 atoms, 2 k-points) on 16 vCPUs (Intel Xeon), summing to 8.0 h.", "r²SCAN+U single point, 2 runs (260 atoms, spin-polarised): 6.6 min (1 k-point) and 12 min (4 k-points) on 32 vCPUs (Intel Xeon).", "PBEsol+U single point, 3 runs (52 atoms, spin-polarised): from 45 s (24 k-points) to 88 s (60 k-points) on 16 vCPUs (Intel Xeon), summing to 3.0 min.", "PBEsol+U search for the lowest filling of the orbitals (52 atoms, 4 k-points, spin-polarised, light settings): 21 min on 4 vCPUs (Intel Xeon).", "PBEsol+U relaxation (52 atoms, 24 k-points, spin-polarised, 6 steps): 1.9 min on 16 vCPUs (Intel Xeon).", "PBEsol+U single point with band energies, 2 runs (52 atoms, 60 k-points, spin-polarised): 2.5 min (bands at 54 k-points) and 3.2 min (bands at 47 k-points) on 16 vCPUs (Intel Xeon).", "PBEsol+U DFPT permittivity and Born charges with their ground state (52 atoms, 24 k-points, spin-polarised): 35 min on 16 vCPUs (Intel Xeon).", "phono3py and FourPhonon, phonon Boltzmann transport with three-phonon scattering and randomly sampled four-phonon processes, after a fit of force constants to given forces (52 atoms, 63 three-phonon q-points): 20 min on 16 vCPUs (AMD EPYC).", "Together these used 459 vCPU-hours."]}}